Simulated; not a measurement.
{"series": "Ions by the loss of H from MH(acac), in the gas", "what_changes": "the central atom, M", "about": "These values are gathered from the members' own records, and the series may have further members that aren't given here. A pair of members is compared in the methods that have both. The methods disagree on it if two put it in opposite orders, each by more than any stated margin, and it's otherwise too close to tell if one is within that margin. Signs are counted likewise. A percentage is null where the mean size is within the margin. Agreement between methods doesn't show that they're right.", "quantities": [{"quantity": "the threshold at 0 K of dissociative attachment, with the electron on what is lost, in eV", "methods_and_checks": ["A threshold is the least energy that an electron has to bring for the parts at rest, with no barrier or resonance calculated, and a negative one means that the step gives out energy. Single points in PySCF, in a triple-zeta basis with diffuse functions (quadruple zeta for CCSD(T)), on ωB97X-D3(BJ) structures, with a shared spin–orbit shift and, unless the value is vertical, zero-point energy. A member may never have been made. Each ion has the lowest form that any start reached. Other isomers weren't searched for, and may lie lower. Thresholds of attachment aren't checked against measurements."], "members": [{"member": "e⁻ + NiH(acac) → Ni(acac) + H⁻", "ωB97M-V": 1.61, "PBE0-D3(BJ)": 1.75, "r²SCAN-D4": 1.85, "B2GP-PLYP-D3(BJ)": 1.28}, {"member": "e⁻ + PdH(acac) → Pd(acac) + H⁻", "ωB97M-V": 1.4, "PBE0-D3(BJ)": 1.57, "r²SCAN-D4": 1.71, "B2GP-PLYP-D3(BJ)": 1.71}, {"member": "e⁻ + CuH(acac) → Cu(acac) + H⁻", "ωB97M-V": 1.11, "PBE0-D3(BJ)": 1.36, "r²SCAN-D4": 1.57, "B2GP-PLYP-D3(BJ)": 0.68}], "agreement": {"margin": 0.05, "all methods": {"on_each_member's_sign": {"agree": 3, "disagree": 0}, "on_each_pair's_order": {"agree": 2, "disagree": 1}}, "PBE0-D3(BJ) against ωB97M-V": {"on_each_member's_sign": {"agree": 3, "disagree": 0}, "on_each_pair's_order": {"agree": 3, "disagree": 0}, "mean_difference": 0.187, "mean_absolute_difference_as_percent_of_the_mean_size": 13.6, "mean_absolute_difference_in_changes_between_members_as_percent_of_their_mean_size": 22.0}, "r²SCAN-D4 against ωB97M-V": {"on_each_member's_sign": {"agree": 3, "disagree": 0}, "on_each_pair's_order": {"agree": 3, "disagree": 0}, "mean_difference": 0.337, "mean_absolute_difference_as_percent_of_the_mean_size": 24.5, "mean_absolute_difference_in_changes_between_members_as_percent_of_their_mean_size": 44.0}, "B2GP-PLYP-D3(BJ) against ωB97M-V": {"on_each_member's_sign": {"agree": 3, "disagree": 0}, "on_each_pair's_order": {"agree": 2, "disagree": 1}, "mean_difference": -0.15, "mean_absolute_difference_as_percent_of_the_mean_size": 26.0, "mean_absolute_difference_in_changes_between_members_as_percent_of_their_mean_size": 148.0}}}, {"quantity": "the threshold at 0 K of dissociative ionisation, in eV", "methods_and_checks": ["A threshold is the least energy that an electron has to bring for the parts at rest, with no barrier or resonance calculated, and a negative one means that the step gives out energy. Single points in PySCF, in a triple-zeta basis with diffuse functions (quadruple zeta for CCSD(T)), on ωB97X-D3(BJ) structures, with a shared spin–orbit shift and, unless the value is vertical, zero-point energy. A member may never have been made. Each ion has the lowest form that any start reached. Other isomers weren't searched for, and may lie lower. The check that follows covers only the members that are marked as within it. On 16 measured thresholds of dissociative ionisation (of halomethanes, three hydrides and three carbonyls), ωB97M-V is off by a mean of 0.25 eV (2.1%), which passes the limit of 3% that was set beforehand, as do its trends."], "members": [{"member": "e⁻ + NiH(acac) → Ni(acac)⁺ + H + 2 e⁻", "ωB97M-V": 9.61, "PBE0-D3(BJ)": 9.47, "r²SCAN-D4": 9.63, "B2GP-PLYP-D3(BJ)": 9.5}, {"member": "e⁻ + PdH(acac) → Pd(acac)⁺ + H + 2 e⁻", "ωB97M-V": 9.82, "PBE0-D3(BJ)": 9.62, "r²SCAN-D4": 9.62, "B2GP-PLYP-D3(BJ)": 9.74}, {"member": "e⁻ + CuH(acac) → Cu(acac)⁺ + H + 2 e⁻", "ωB97M-V": 9.6, "PBE0-D3(BJ)": 9.42, "r²SCAN-D4": 9.51, "B2GP-PLYP-D3(BJ)": 9.59}], "agreement": {"margin": 0.05, "all methods": {"on_each_member's_sign": {"agree": 3, "disagree": 0}, "on_each_pair's_order": {"agree": 1, "disagree": 1, "too_close_to_tell": 1}}, "PBE0-D3(BJ) against ωB97M-V": {"on_each_member's_sign": {"agree": 3, "disagree": 0}, "on_each_pair's_order": {"agree": 2, "disagree": 0, "too_close_to_tell": 1}, "mean_difference": -0.173, "mean_absolute_difference_as_percent_of_the_mean_size": 1.8, "mean_absolute_difference_in_changes_between_members_as_percent_of_their_mean_size": 27.3}, "r²SCAN-D4 against ωB97M-V": {"on_each_member's_sign": {"agree": 3, "disagree": 0}, "on_each_pair's_order": {"agree": 1, "disagree": 0, "too_close_to_tell": 2}, "mean_difference": -0.09, "mean_absolute_difference_as_percent_of_the_mean_size": 1.1, "mean_absolute_difference_in_changes_between_members_as_percent_of_their_mean_size": 100.0}, "B2GP-PLYP-D3(BJ) against ωB97M-V": {"on_each_member's_sign": {"agree": 3, "disagree": 0}, "on_each_pair's_order": {"agree": 2, "disagree": 0, "too_close_to_tell": 1}, "mean_difference": -0.0667, "mean_absolute_difference_as_percent_of_the_mean_size": 0.7, "mean_absolute_difference_in_changes_between_members_as_percent_of_their_mean_size": 45.5}}}, {"quantity": "the threshold at 0 K of dissociative attachment, with the electron on what remains, in eV", "methods_and_checks": ["A threshold is the least energy that an electron has to bring for the parts at rest, with no barrier or resonance calculated, and a negative one means that the step gives out energy. Single points in PySCF, in a triple-zeta basis with diffuse functions (quadruple zeta for CCSD(T)), on ωB97X-D3(BJ) structures, with a shared spin–orbit shift and, unless the value is vertical, zero-point energy. A member may never have been made. Each ion has the lowest form that any start reached. Other isomers weren't searched for, and may lie lower. Thresholds of attachment aren't checked against measurements."], "members": [{"member": "e⁻ + NiH(acac) → Ni(acac)⁻ + H", "ωB97M-V": 2.14, "PBE0-D3(BJ)": 1.97, "r²SCAN-D4": 2.02, "B2GP-PLYP-D3(BJ)": 1.53}, {"member": "e⁻ + PdH(acac) → Pd(acac)⁻ + H", "ωB97M-V": 1.34, "PBE0-D3(BJ)": 1.46, "r²SCAN-D4": 1.78, "B2GP-PLYP-D3(BJ)": 1.29}, {"member": "e⁻ + CuH(acac) → Cu(acac)⁻ + H", "note": "The double hybrid lies 0.61 eV outside the other functionals' range for this value. Either side may be wrong, as where one determinant describes a species badly.", "ωB97M-V": 1.57, "PBE0-D3(BJ)": 1.53, "r²SCAN-D4": 1.74, "B2GP-PLYP-D3(BJ)": 0.92}], "agreement": {"margin": 0.05, "all methods": {"on_each_member's_sign": {"agree": 3, "disagree": 0}, "on_each_pair's_order": {"agree": 2, "disagree": 1}}, "PBE0-D3(BJ) against ωB97M-V": {"on_each_member's_sign": {"agree": 3, "disagree": 0}, "on_each_pair's_order": {"agree": 3, "disagree": 0}, "mean_difference": -0.03, "mean_absolute_difference_as_percent_of_the_mean_size": 6.5, "mean_absolute_difference_in_changes_between_members_as_percent_of_their_mean_size": 36.3}, "r²SCAN-D4 against ωB97M-V": {"on_each_member's_sign": {"agree": 3, "disagree": 0}, "on_each_pair's_order": {"agree": 2, "disagree": 0, "too_close_to_tell": 1}, "mean_difference": 0.163, "mean_absolute_difference_as_percent_of_the_mean_size": 14.5, "mean_absolute_difference_in_changes_between_members_as_percent_of_their_mean_size": 70.0}, "B2GP-PLYP-D3(BJ) against ωB97M-V": {"on_each_member's_sign": {"agree": 3, "disagree": 0}, "on_each_pair's_order": {"agree": 2, "disagree": 1}, "mean_difference": -0.437, "mean_absolute_difference_as_percent_of_the_mean_size": 25.9, "mean_absolute_difference_in_changes_between_members_as_percent_of_their_mean_size": 75.0}}}]}